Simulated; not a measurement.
{"formula": "Bi2O3", "space_group": "P31c", "property": "surface energy and band edges", "of": {"face": "(1 0 -1 1)", "terminations": ["2 Bi, with 4 O at 0.49 Å, half a plane of Bi at 0.77 Å and BiO4 at 2.10 Å beneath it as cut", "half a plane of Bi, with O at 0.69 Å and 2 O at 1.52 Å beneath it as cut"]}, "method": {"name": "r²SCAN on a slab", "program": "dft"}, "notes": ["The cut isn't flat, but goes round some atoms.", "The slab's two sides differ, so its energy and stress are their means, and any pair of numbers is in the order of the terminations.", "The slab is bare and stoichiometric. A learned potential (PET-OMat) chose its cut.", "The values leave out spin–orbit coupling.", "The remaining notes are on the crystal's structure and ground state.", "With spin–orbit coupling a gap in r²SCAN is usually too narrow, so it needn't be nearer the real one than the gap without."], "caution": "Some of these results are doubtful; see the notes after them.", "values": {"mean_surface_energy_J_per_m2": null, "ionisation_energy_eV": null, "electron_affinity_eV": null}, "structure": {"cell": {"a": 7.803, "c": 6.087}, "sites": [["Bi", "2b", "1/3", "2/3", 0], ["Bi", "6c", 0.1435, 0.3413, 0.4979], ["O", "6c", 0.0807, 0.4922, 0.8005], ["O", "6c", 0.116, 0.867, 0.1173]], "relaxed_in": "r²SCAN", "starting_structure": "a calculated one from the Materials Project", "slab": {"atoms": 100, "thickness_A": 22.6, "surface_cell": {"a": 7.8, "b": 9.9, "gamma": 66.8}}}, "ground_state": {"method": "r²SCAN", "program": "dft", "energy_above_hull_meV_per_atom": 35, "magnetic_order": "none"}, "notes_on_the_results": {"notes": ["As cut, the slab has an electric field inside, from a polar cut or from charge that passes between its sides, and it wasn't relaxed. Another termination of this face needn't have one. Such a field tilts a slab's levels, and makes its energy depend on its thickness. So its figures are unreliable, and none is given as a value.", "The cut breaks 9.9 Bi–O (2.13 to 2.41 Å) bonds per nm², besides 4.2 Bi–O (2.91 Å) contacts, for the two new faces together.", "The remaining notes are on the crystal's structure and ground state.", "The crystal lies 35 meV per atom above another structure of this formula, a measured one (COD 1526458) in space group P2_1/c.", "Without spin–orbit coupling, a wide gap in r²SCAN of an oxide of Bi is typically within about 10% of the measured edge of absorption."], "on_the_method": {"known_error": "None applies, since it gives no value."}}, "run_times": {"this_property": ["The learned potential PET-OMat, first guess at the structure, which DFT may not use (20 atoms): 9 s on 4 vCPUs (Intel Xeon).", "The learned potential PET-OMat, screening and relaxations of candidate slabs, 5 runs (at most 128 atoms): from 1.9 min to 6.3 min (both of those: 1 face) on 16 vCPUs (AMD EPYC), summing to 21 min.", "r²SCAN relaxation in a fixed cell, 4 runs (9 k-points, cell with vacuum): from 22 s (40 atoms, 6 steps) to 56 s (60 atoms, 9 steps) on 16 vCPUs (AMD EPYC), summing to 2.8 min.", "r²SCAN single point, 18 runs: from 21 s (40 atoms, 12 k-points, cell with vacuum) to 9.1 min (120 atoms, 36 k-points, cell with vacuum) on 16 vCPUs (AMD EPYC), summing to 37 min.", "r²SCAN single point, 7 runs: from 14 s (20 atoms, 36 k-points) to 27 s (20 atoms, 48 k-points) on 4 vCPUs (AMD EPYC), summing to 2.6 min.", "r²SCAN single point with band energies, 2 runs (60 atoms, 12 k-points, bands at 20 k-points, cell with vacuum): 72 to 79 s each on 16 vCPUs (AMD EPYC).", "r²SCAN single point with band energies (20 atoms, 36 k-points, bands at 1 k-point): 13 s on 4 vCPUs (AMD EPYC).", "HSE06 single point with band energies (20 atoms, 36 k-points, bands at 1 k-point): 52 s on 16 vCPUs (AMD EPYC).", "HSE06 single point, 2 runs (40 atoms, 4 k-points, cell with vacuum): 42 to 49 s each on 16 vCPUs (AMD EPYC).", "Together these used 18 vCPU-hours.", "These runs were for 7 cuts of its faces together."]}}